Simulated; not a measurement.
{"reaction": "ZnMe(OMe) → ZnHMe + HCHO", "what": "β-Hydride elimination from OMe in methoxo(methyl)zinc, in the gas", "ligands": {"Me": "methyl", "OMe": "methoxo"}, "about": "Each species is calculated as one uncharged molecule in vacuum, in its lowest form found, whatever its form in a real solid, liquid or vapour. Molecules are chosen to fill series, and some have never been made.", "series": ["β-Hydride elimination from X in ZnMeX, in the gas", "β-Hydride elimination from OMe in Zn(OMe)Z, in the gas"], "method": {"program": "The DFT code, in Gaussian basis sets, with all electrons and scalar relativity (X2C).", "structures": "Shapes, conformers and spins were searched with the learned potential OrbMol-v2. The lowest few of each spin were then relaxed in PBE0-D3(BJ), which also gave the harmonic vibrations. That used x2c-TZVPPall on C and H, and the energies' basis on other atoms.", "energies": "Single points on those structures, each with a search for lower electronic states, in x2c-TZVPPall (quadruple zeta from K on) with added diffuse functions, and with no counterpoise correction. Open shells are unrestricted, and so is a singlet where that lowers it. Each species has the spin that is lowest in ωB97M-V, which is the main method. ωB97M(2) is a double hybrid.", "CCSD(T)": "On restricted Hartree–Fock orbitals, in x2c-TZVPPall, plus MP2's change on going to x2c-QZVPPall with added diffuse functions. Hf to Hg instead have cc-pwCVTZ-PP and cc-pwCVQZ-PP, with core potentials. The valence is correlated, with any shells just under it, and the rest is frozen. It isn't extrapolated to a complete basis.", "thermal_terms": "An ideal gas at 1 bar, of rigid rotors with PBE0-D3(BJ)'s unscaled harmonic vibrations. The entropy of modes under about 100 cm⁻¹ is damped by Grimme's formula. Only one conformer counts, so entropies and free energies of floppy molecules are rough. All the methods share these terms, and the spin–orbit shift.", "charges_and_bond_orders": "Intrinsic charges and spin populations come from the DFT code's own form of intrinsic atomic orbitals, and bond orders are Wiberg–Mayer indices in similar orbitals.", "spin_orbit_coupling": "Only degenerate radicals' first-order lowering is counted, from their PBE0 orbitals, or for a free atom from the DFT code's built-in PBE atom."}, "check_against_measurements": "This kind of step is unchecked, as the check had no such case. On 16 measured enthalpies of reductive elimination (of H2, CH4, SiH4 or a halogen, mostly from groups 13 and 14), ωB97M-V is off by a mean of 11 kJ/mol (3.7%), and passes the marks that were set beforehand.", "check_of_the_search": "Of 139 random reactions that were searched again, with 2.5 times the effort and other random starts, 0 of 263 species and 2 of 32 saddles came out over 4 kJ/mol lower. The largest fall in a barrier was 41 kJ/mol (13%). The reaction enthalpies moved by a mean of 0.1 kJ/mol (0.04%). That leaves out 1 whose repeat hadn't ended.", "products_less_reactants": {"enthalpy_at_298_K_kJ_per_mol": {"ωB97M-V": 119.9, "PBE0-D3(BJ)": 131.7, "r²SCAN-D4": 131.6, "ωB97M(2)": 123.9, "CCSD(T)": 126.1}, "agreement": "The 5 values agree on its sign. They span 12 kJ/mol, or 10% of ωB97M-V's.", "its_parts_kJ_per_mol": {"ωB97M-V electronic energy": 141.1, "spin–orbit shift": 0.0, "PBE0-D3(BJ) zero-point energy": -22.5, "heating to 298 K": 1.4}, "PBE0-D3(BJ)_entropy_at_298_K_J_per_mol_K": 125, "ωB97M-V_Gibbs_energy_at_1_bar_kJ_per_mol": {"298 K": 83, "500 K": 55, "700 K": 27}, "D3(BJ)_dispersion's_part_of_PBE0's_value_kJ_per_mol": 4.0}, "barrier": {"path": "One step, in the reactant's spin, in which a hydrogen moves from the ligand's β carbon to the centre, through a four-membered ring. No other mechanism was searched, and one may be faster.", "search": "It's the lowest found in 16 tries with the learned potential OrbMol-v2, refined in PBE0-D3(BJ). It was followed downhill to both sides in PBE0-D3(BJ) too.", "check_against_measurements": "This reaction counts as unchecked, as the check had too few cases like it. A check on 9 measured activation energies (of β-hydride elimination from alkyls of B, Al and Ga, and of the decay of SiH4, Si2H6 and GeH4) missed its marks, as only 5 gave a saddle in PBE0. With ωB97M-V added for such saddles, 9 of the same cases give one, and ωB97M-V is off by a mean of 10 kJ/mol (6.3%), and most on Si2H6, whose saddle lies under its products. Its changes between like molecules are 83% off, and too few are clear for a verdict.", "from_the_separate_reactants_to_the_saddle_without_tunnelling": {"enthalpy_at_298_K_kJ_per_mol": {"ωB97M-V": 154.6, "PBE0-D3(BJ)": 151.6, "r²SCAN-D4": 141.3, "ωB97M(2)": 158.5, "CCSD(T)": 155.4}, "agreement": "The 5 values agree on its sign. They span 17 kJ/mol, or 11% of ωB97M-V's.", "its_parts_kJ_per_mol": {"ωB97M-V electronic energy": 171.9, "spin–orbit shift": 0.0, "PBE0-D3(BJ) zero-point energy": -15.8, "heating to 298 K": -1.5}, "PBE0-D3(BJ)_entropy_at_298_K_J_per_mol_K": -14, "ωB97M-V_Gibbs_energy_at_1_bar_kJ_per_mol": {"298 K": 159, "500 K": 161, "700 K": 162}, "D3(BJ)_dispersion's_part_of_PBE0's_value_kJ_per_mol": -1.2}, "saddle_in_PBE0-D3(BJ)": {"imaginary_wavenumber_cm⁻¹": 396, "breaking": [{"bond": "C–H", "length_Å": 1.739, "order": 0.37}, {"bond": "Zn–O", "length_Å": 2.127, "order": 0.08}], "forming": [{"bond": "Zn–H", "length_Å": 1.622, "order": 0.26}], "moving_hydrogen's_intrinsic_charge_e": -0.39, "centre's_intrinsic_charge_e": 1.27, "atoms_Å": "Zn 0.000 0.000 0.000; C 0.262 0.079 -1.902; H -0.668 -0.186 -2.407; H 1.052 -0.597 -2.228; H 0.529 1.097 -2.188; C -1.151 0.507 1.919; O -1.672 0.980 0.876; H 0.292 -0.390 1.547; H -0.559 1.144 2.592; H -1.564 -0.393 2.398"}}, "rates": {"method": "Transition-state theory for this one path, with no tunnelling or recrossing. It's capped where the step or its reverse would outrun the collisions of hard spheres 5 Å across. It's the forward rate alone, in the high-pressure limit, so a small molecule at a reactor's pressure can be far slower, and a surface far faster. The rates aren't checked against measurements, and an error of 10 kJ/mol changes one 8-fold at 300 °C. The methods share their entropies, whose error can be tenfold too, and isn't in the spread.", "200 °C": {"log10_of_the_rate_per_s": {"ωB97M-V": -4.7, "PBE0-D3(BJ)": -4.4, "r²SCAN-D4": -3.3, "ωB97M(2)": -5.2, "CCSD(T)": -4.8}, "spread_across_methods_in_powers_of_ten": 1.9, "in_ωB97M-V": {"set_by": "the saddle", "ΔH_kJ_per_mol": 155, "log10_of_the_prefactor_of_exp(−ΔH/RT)_per_s": 12.3}}, "300 °C": {"log10_of_the_rate_per_s": {"ωB97M-V": -1.6, "PBE0-D3(BJ)": -1.4, "r²SCAN-D4": -0.4, "ωB97M(2)": -2.0, "CCSD(T)": -1.7}, "spread_across_methods_in_powers_of_ten": 1.6, "in_ωB97M-V": {"set_by": "the saddle", "ΔH_kJ_per_mol": 155, "log10_of_the_prefactor_of_exp(−ΔH/RT)_per_s": 12.5}}, "400 °C": {"log10_of_the_rate_per_s": {"ωB97M-V": 0.6, "PBE0-D3(BJ)": 0.8, "r²SCAN-D4": 1.6, "ωB97M(2)": 0.3, "CCSD(T)": 0.5}, "spread_across_methods_in_powers_of_ten": 1.3, "in_ωB97M-V": {"set_by": "the saddle", "ΔH_kJ_per_mol": 154, "log10_of_the_prefactor_of_exp(−ΔH/RT)_per_s": 12.6}}}, "species": [{"species": "ZnMe(OMe)", "name": "methoxo(methyl)zinc", "formula": "C2H6OZn", "spin": "singlet", "starts_relaxed": {"by the learned potential": 24, "by DFT, until clearly higher": 1}, "in_PBE0-D3(BJ)": {"bonds_to_the_centre": [{"ligand": "Me", "count": 1, "distances_Å": {"Zn–C": 1.904}, "bond_order": 0.68, "relaxed_force_constant_N_per_m": 245, "ligand's_intrinsic_charge_e": -0.52}, {"ligand": "OMe", "count": 1, "distances_Å": {"Zn–O": 1.765}, "bond_order": 0.4, "relaxed_force_constant_N_per_m": 344, "ligand's_intrinsic_charge_e": -0.76}], "angles_degrees": {"C–Zn–O": [175]}, "centre's_charge_e": {"intrinsic": 1.28, "Bader": 0.99}, "dipole_moment_D": 1.58, "highest_filled_level_eV": -7.15, "orbital_gap_eV": 6.59, "zero_point_energy_kJ_per_mol": 201.4, "entropy_at_298_K_J_per_mol_K": 347, "strongest_harmonic_infrared_bands_[cm⁻¹,km/mol]": [[720, 66], [1145, 225], [2974, 131], [3020, 67], [3055, 62]], "atoms_Å": "Zn 0.000 0.000 0.000; C 0.832 0.024 -1.712; H 0.107 -0.224 -2.490; H 1.645 -0.703 -1.758; H 1.242 1.012 -1.930; C -0.390 0.063 2.814; O -0.901 -0.039 1.517; H 0.323 -0.737 3.055; H 0.115 1.021 2.998; H -1.216 -0.011 3.529"}}, {"species": "ZnHMe", "name": "hydrido(methyl)zinc", "formula": "CH4Zn", "spin": "singlet", "starts_relaxed": {"by the learned potential": 24, "by DFT, until clearly higher": 3}, "in_PBE0-D3(BJ)": {"bonds_to_the_centre": [{"ligand": "H", "count": 1, "distances_Å": {"Zn–H": 1.526}, "bond_order": 0.55, "relaxed_force_constant_N_per_m": 220, "ligand's_intrinsic_charge_e": -0.51}, {"ligand": "Me", "count": 1, "distances_Å": {"Zn–C": 1.926}, "bond_order": 0.51, "relaxed_force_constant_N_per_m": 231, "ligand's_intrinsic_charge_e": -0.58}], "angles_degrees": {"C–Zn–H": [180]}, "centre's_charge_e": {"intrinsic": 1.1, "Bader": 0.77}, "dipole_moment_D": 0.49, "highest_filled_level_eV": -7.56, "orbital_gap_eV": 7.21, "zero_point_energy_kJ_per_mol": 108.8, "entropy_at_298_K_J_per_mol_K": 253, "strongest_harmonic_infrared_bands_[cm⁻¹,km/mol]": [[438, 75], [574, 15], [706, 131], [1940, 223], [3123, 22]], "atoms_Å": "Zn 0.000 0.000 0.000; H -0.489 -0.570 1.329; C 0.618 0.719 -1.676; H -0.087 0.501 -2.482; H 1.585 0.294 -1.955; H 0.734 1.804 -1.620"}}, {"species": "HCHO", "name": "formaldehyde", "formula": "CH2O", "smiles": "C=O", "spin": "singlet"}], "run_times": ["search over shapes, conformers and spins, with the learned potential OrbMol-v2, 3 runs (4 to 10 atoms): 12 to 36 s each on 4 vCPUs (AMD EPYC, Intel Xeon).", "PBE0-D3(BJ) relaxations and vibrations, in the DFT code, 3 runs (4 to 10 atoms): 8 to 71 s each on 4 vCPUs (AMD EPYC).", "single points in four functionals, with PBE0's charges and bond orders, in the DFT code, 4 runs (4 to 10 atoms): 11 to 51 s each on 4 vCPUs (AMD EPYC).", "CCSD(T) in a triple-zeta basis, and MP2 in a quadruple-zeta one, in the DFT code, 3 runs (6 to 10 atoms): 12 to 66 s each on 8 vCPUs (AMD EPYC).", "CCSD(T) in a triple-zeta basis, and MP2 in a quadruple-zeta one, in the DFT code (4 atoms): 4 s on 4 vCPUs (AMD EPYC).", "search for the saddle point, with the learned potential OrbMol-v2 (10 atoms): 89 s on 4 vCPUs (AMD EPYC).", "PBE0-D3(BJ) saddle search and vibrations, in the DFT code (10 atoms): 196 s on 4 vCPUs (AMD EPYC)."]}